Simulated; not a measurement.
{"formula": "Nb2C", "space_group": "Pnma", "property": "relaxed structure and ground state", "method": {"name": "BEEF-vdW", "program": "VASP 6.6.1", "in_general": "The crystal is relaxed with density functional theory in VASP, a plane-wave PAW code, using BEEF-vdW, a nonlocal van der Waals functional that was trained on molecules, solids and surfaces, with spin. DFT starts from a learned potential's guess (PET-MAD or PET-OMat) where that lies near the starting structure, and from the starting structure too where the guess goes far. A few collinear magnetic orders are tried wherever a moment survives, and the relaxation keeps the starting symmetry unless such an order lowers it. All this is at 0 K, for perfectly ordered crystals, without zero-point energy, spin–orbit coupling or a Hubbard U. VASP gives the energies, forces and stresses, and our own optimiser moves the atoms and the cell, with the stress corrected for the finite cutoff.", "caveats": ["This is the form with its C ordered in Pnma. Other orderings have been reported."]}, "structure": {"cell": {"a": 10.971, "b": 3.099, "c": 4.99}, "sites": [["Nb", "4c", 0.0454, 0.25, 0.246], ["Nb", "4c", 0.2037, 0.25, 0.7361], ["C", "4c", 0.3753, 0.25, 0.4913]], "relaxed_in": "BEEF-vdW", "starting_structure": "a calculated one from the Materials Project", "before_relaxation": {"space_group": "Pnma", "cell": {"a": 11.036, "b": 3.106, "c": 4.992}, "sites": [["Nb", "4c", 0.0463, 0.25, 0.2464], ["Nb", "4c", 0.203, 0.25, 0.7335], ["C", "4c", 0.3755, 0.25, 0.4896]]}}, "values": {"volume_Å3_per_atom": 14.14, "density_g_per_cm3": 7.75, "formation_energy_eV_per_atom": -0.496, "band_gap_eV": 0.0, "magnetic_order": "none"}, "notes_on_the_results": {"notes": ["Relaxed Nb₂C: space group Pnma, 12 atoms in the primitive cell, 14.14 Å³ per atom, 7.75 g/cm³", "Neighbours: Nb1 has 3 C (2 at 2.18 and 1 at 2.21 Å) and 12 Nb at 3.00 to 3.16 Å. Nb2 has 3 C (2 at 2.18 and 1 at 2.24 Å) and 12 Nb at 3.00 to 3.16 Å. C has 6 Nb (4 at 2.18, 1 at 2.21 and 1 at 2.24 Å) [CNb₆ octahedron].", "Formation energy: −0.496 eV per atom, from bcc Nb (space group Im-3m) and graphite (space group P6_3/mmc).", "Magnetism: no moments. No lower state came from starting with parallel spins.", "Band gap (BEEF-vdW): none, as the valence and conduction bands overlap, by at least 0.60 eV. The density of states at the Fermi level, averaged over about 0.1 eV, is 0.26 per eV per atom."]}, "run_times": {"this_calculation": ["VASP, BEEF-vdW single point, 4 runs (12 atoms): from 1.7 min (140 k-points, light settings) to 5.0 min (264 k-points) on 16 vCPUs, summing to 12 min.", "The learned potential PET-OMat, finite-difference Hessian to precondition DFT's relaxation, 2 runs (12 atoms): 8 to 9 s each on 4 vCPUs (Intel Xeon).", "VASP, BEEF-vdW relaxation, 2 runs (12 atoms): 12 min (112 k-points, 5 steps) and 15 min (264 k-points, 3 steps) on 16 vCPUs (AMD EPYC).", "VASP, BEEF-vdW single point with band energies (12 atoms, 264 k-points, bands at 650 k-points): 17 min on 16 vCPUs (AMD EPYC).", "Together these used 15 vCPU-hours."]}}